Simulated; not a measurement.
{"formula": "La4NiIn", "space_group": "C2/c", "property": "Bader charges", "method": {"name": "r²SCAN, with Bader's analysis of the density", "program": "our DFT code", "known_error": "In our tests on over 100 crystals, our DFT code's and VASP's mean charges of an element differed by 0.01 e in the median, and by about 0.3 e at most, in perchlorates, where our DFT code's match a calculation with all the electrons."}, "notes": ["Sites are numbered by element in the order of the structure's list, and are given only where an element's atoms differ by 0.05 e or more.", "A Bader charge is not an oxidation state: in a salt it's usually smaller, and in an alloy it also counts how the atoms share the space.", "Our own script averages the atoms' charges, and gives any maximum of the density on a bond between two like atoms of a non-metal or metalloid to those atoms.", "Electrons between the atoms, as in an electride, count as an atom's unless the density has a maximum there."], "values": {"mean_charges_e": {"La": 0.76, "Ni": -1.37, "In": -1.65}, "charges_of_unlike_sites_e": {"La1": 0.64, "La2": 0.87}, "mean_basin_volumes_Å3": {"La": 30.5, "Ni": 22.8, "In": 40.6}}, "structure": {"cell": {"a": 8.987, "b": 14.616, "c": 6.285, "beta": 116.13}, "sites": [["La", "8f", 0.1164, 0.1908, 0.0777], ["La", "8f", 0.2399, 0.4306, 0.3523], ["Ni", "4e", 0, 1.005, 0.25], ["In", "4e", 0, 0.6166, 0.25]], "relaxed_in": "r²SCAN", "starting_structure": "a calculated one from the Alexandria database"}, "ground_state": {"method": "r²SCAN", "program": "our DFT code", "energy_above_hull_meV_per_atom": 74, "magnetic_order": "none"}, "notes_on_the_results": {"notes": ["The remaining notes are on the crystal's structure and ground state.", "Another structure of this formula, one from Alexandria in space group P2_1/m, lies 32 meV per atom below the crystal."]}, "run_times": {"this_property": ["Our DFT code, r²SCAN single point with Bader charges (12 atoms, 288 k-points): 40 s on 16 vCPUs (Intel Xeon)."]}}